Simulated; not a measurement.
{"formula": "RbTbZnTe3", "space_group": "Cmcm", "property": "large polarons", "method": {"name": "r²SCAN+rVV10, by Fröhlich's model and Feynman's solution of it, from the band masses, the Born charges and the vibrations at Γ, with the response to a field in r²SCAN", "program": "our DFT code", "known_error": "In our tests on six simple semiconductors and halides, the electrons' coupling lay within 20% of the value that follows from measurements in five (listed by Devreese, arXiv:cond-mat/0004497) and was half of it in CuCl (whose measured phonon we took from memory), and holes, edges of d or f bands and compounds of Pb, Bi or Po weren't tested; none of those tests used our PAW files with 4f in the core."}, "notes": ["Spin–orbit coupling is left out. Where an edge is made of the levels of Te, other than s levels, it can change that carrier's mass severalfold, and the other values change with the mass.", "With 4f held in the core, the band edges are those of the other electrons, and the real crystal may have a 4f level between them.", "Masses are in electron masses, at the polar phonons' energy from each band edge, and α is the Fröhlich coupling. The model leaves out short-range forces, which can trap a carrier whatever its α.", "Here k is in the reciprocal vectors of the cell that is given.", "The remaining notes are on the crystal's structure and ground state.", "Tb is calculated as trivalent, with its 4f electrons held in the core, so their moment and levels are left out. Its PAW file is pslibrary's, regenerated with an added f projector that was set by agreement with VASP.", "The gap in r²SCAN+rVV10 is typically 20 to 30% too narrow, by our tests.", "With spin–orbit coupling a gap in r²SCAN+rVV10 is usually too narrow, so it needn't be nearer the real one than the gap without.", "The ground state's values with spin–orbit coupling are our DFT code's without it, plus the changes that VASP finds in r²SCAN, since our DFT code can't add it with our PAW files that hold 4f electrons in the core."], "caution": "Some of these results are doubtful; see the notes after them.", "structure": {"cell": {"a": 4.382, "b": 15.953, "c": 11.621}, "sites": [["Rb", "4c", 0, 0.2527, 0.25], ["Tb", "4a", 0, 0, 0], ["Zn", "4c", 0, 0.5388, 0.25], ["Te", "4c", 0, 0.9356, 0.25], ["Te", "8f", 0, 0.3711, 0.56]], "relaxed_in": "r²SCAN+rVV10", "starting_structure": "a calculated one from the Open Quantum Materials Database"}, "values": {"electron_frohlich_coupling": null, "electron_polaron_binding_meV": null, "electron_polaron_mass_m_e": null, "hole_frohlich_coupling": 1.57, "hole_polaron_binding_meV": 27, "hole_polaron_mass_m_e": 0.57, "mean_longitudinal_polar_phonon_meV": 17}, "ground_state": {"method": "r²SCAN+rVV10", "program": "our DFT code", "energy_above_hull_meV_per_atom": 0, "magnetic_order_without_4f_moments": "none"}, "notes_on_the_results": {"notes": ["ε∞ is 6.25 and ε₀ is 12.0, and 1/ε∞ − 1/ε₀, as a mean over directions, is 0.0749. The longitudinal polar modes that screen most lie between 11 and 24 meV.", "Electrons, at the zone-boundary point k = (0, 1, 0): the conductivity mass is 0.46, and α uses ⟨√m⟩² = 0.57. Summed over the polar modes, α is 1.62, and with a mean phonon of 17 meV the length √(ħ/2mω) is 19.7 Å. The polaron is bound by 28.4 meV, and its mass is 0.68. With the band's anisotropy, the coupling is taken to add to the polaron's mass as α = 2.02 would in a round band. By direction and band, the masses run from about 0.21 to 1.2 or more, so one mass stands for them only roughly. None of these numbers for the electrons counts as a value, since in r²SCAN+rVV10 another valley at Γ, or a flat stretch of the band, lies within 0.05 eV of their edge, and the model leaves that out.", "Holes, at Γ: the conductivity mass is 0.37, and α uses ⟨√m⟩² = 0.53. Summed over the polar modes, α is 1.57, and with a mean phonon of 17 meV the length √(ħ/2mω) is 20.5 Å. The polaron is bound by 27.3 meV, and its mass is 0.57. With the band's anisotropy, the coupling is taken to add to the polaron's mass as α = 2.25 would in a round band. By direction and band, the masses run from about 0.15 to 1.5 or more, so one mass stands for them only roughly.", "The remaining notes are on the crystal's structure and ground state.", "The ground state's band edges weren't searched for again with spin–orbit coupling, so its gap with that may be too wide."]}, "run_times": {"this_property": ["Our DFT code, r²SCAN+rVV10 finite-difference Γ-point phonons with their ground state (12 atoms, 48 k-points): 6.5 min on 16 vCPUs (AMD EPYC).", "Our DFT code, r²SCAN DFPT permittivity and Born charges with their ground state (12 atoms, 48 k-points, 768-point k-mesh for the field's response in a reduced basis): 8.2 min on 16 vCPUs (AMD EPYC).", "Our DFT code, r²SCAN+rVV10 single point with band energies, 2 runs (12 atoms, 24 k-points, bands at 56 k-points): 10 to 14 s each on 16 vCPUs (AMD EPYC).", "Our DFT code, r²SCAN+rVV10 single point with band energies, 2 runs (12 atoms, 24 k-points, bands at 4 k-points): 14 to 16 s each on 4 vCPUs (AMD EPYC).", "Together these used 4.0 vCPU-hours."]}}